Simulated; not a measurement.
{"formula": "Ca2Pd2Ga3", "space_group": "C2/m", "property": "orbital make-up of the electronic states", "method": {"name": "r²SCAN, with Löwdin's projections of the states", "program": "our DFT code", "known_error": "In our tests on 61 crystals, our DFT code and VASP agreed within 0.05 eV on a centre and 1 point on a share nine times in ten, but another choice of orbitals often changes a share by 10 to 60% of itself, and typically moves a centre by 0.1 eV, or by 0.3 for an early metal's d and 0.7 for a metal's p."}, "notes": ["Our DFT code projects the states on free atoms' orbitals, made orthogonal by Löwdin's method, and our own script averages over energy, so counts and shares are approximate.", "A shell's centre is the mean energy of the middle 80% of its filled states, over all its element's atoms, and its marks are the means around their 10% and 90% points. Its count includes its share of the bonds, so a formally empty shell has one too.", "Energies are from the Fermi level, and states are counted down to −12 eV, or −17 for Ga 4s and Ga 4p. A shell may have gaps between its marks, so its centre is a mean and needn't be a level. Weight in a distant band can pull a mark far out, and the centre too.", "Densities of states are of both spins, and are converged to about 5%, except beside narrow peaks and in dips. Those at the Fermi level are averaged over about 0.1 eV, so beside a steep edge they take in its tail.", "The rest of the states lies in shells that aren't named, such as most elements' outer s, or in no orbital, as between the atoms. Most metals' empty p shells aren't projected on, so their neighbours' counts and shares take in part of that weight.", "The empty d shell of Ca is projected on for the shares, and not for the counts.", "The d shell of Ca is wide enough to take in part of the neighbours' states, so its weight at the Fermi level can be too high."], "values": {"filled_shells": {"Pd 4d": {"electrons_per_atom": 9.4, "centre_eV": -3.58, "lower_mark_eV": -4.9, "upper_mark_eV": -2.4}, "Ga 4s": {"electrons_per_atom": 1.3, "centre_eV": -6.38, "lower_mark_eV": -8.9, "upper_mark_eV": -1.6}, "Ga 4p": {"electrons_per_atom": 2.5, "centre_eV": -2.78, "lower_mark_eV": -6.6, "upper_mark_eV": -0.4}}, "states_at_the_fermi_level_per_eV_per_atom": 0.35, "mean_states_per_eV_per_atom_in_ranges_from_the_fermi_level": {"−1.5 to 0 eV": 0.4, "−0.3 to 0 eV": 0.42, "0 to 0.3 eV": 0.34, "0 to 1.5 eV": 0.41}, "shares_at_the_fermi_level_percent": {"Ga 4p": 49, "Ca 3d": 22, "Pd 4d": 12, "Ga 4s": 5, "the rest": 11}, "states_at_the_fermi_level_per_eV_per_atom_of_its_element": {"Ca 3d": 0.27, "Pd 4d": 0.15, "Ga 4s": 0.04, "Ga 4p": 0.4}}, "structure": {"cell": {"a": 10.429, "b": 4.148, "c": 7.268, "beta": 117.06}, "sites": [["Ca", "4i", 0.3589, 0, 0.2347], ["Pd", "4i", 0.3729, 0, 0.7973], ["Ga", "2a", 0, 0, 0], ["Ga", "4i", 0.1456, 0, 0.4443]], "relaxed_in": "r²SCAN", "starting_structure": "a calculated one from the Alexandria database"}, "ground_state": {"method": "r²SCAN", "program": "our DFT code", "energy_above_hull_meV_per_atom": 21, "magnetic_order": "none"}, "notes_on_the_results": {"notes": ["Within 1.5 eV of the Fermi level the density of states, per eV and atom and averaged over about 0.1 eV, is highest (0.52) at +1.10 eV. Within 1.5 eV of the Fermi level it is lowest (0.31) at −0.75 eV."]}, "run_times": {"this_property": ["Our DFT code, r²SCAN single point with density of states, 2 runs (7 atoms, 10×10×10 k-mesh, 18×18×18 k-mesh for the density of states): 52 to 66 s each on 16 vCPUs (AMD EPYC).", "Of these, the runs added for the analysis of the shells (methods run: r²SCAN) used 18 vCPU-minutes.", "Of these, the runs added for the analysis of the Fermi level (methods run: r²SCAN) used 14 vCPU-minutes.", "A calculation may also rest on runs that weren't added for it."]}}